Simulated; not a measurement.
{"formula": "Mn9Al2Si8O24(OH)8", "space_group": "P-1", "property": "band gap", "method": {"name": "HSE06, without phonons or spin–orbit coupling", "program": "dft"}, "notes": ["The least direct gap is taken within one spin.", "Excitations within a partly filled d shell can absorb light far below this gap.", "Coordinates of k are in the reciprocal axes of the conventional cell.", "The remaining notes are on the crystal's structure and ground state.", "r²SCAN+U can choose the wrong magnetic order, or give one to a crystal that really has none."], "caution": "The crystal's structure or ground state is in some doubt; see the notes after the results.", "structure": {"cell": {"a": 7.641, "b": 8.347, "c": 10.38, "alpha": 104.15, "beta": 104.57, "gamma": 93.93}, "sites": [["Mn", "1a", 0, 0, 0], ["Mn", "2i", 0.1203, 0.1635, 0.5568], ["Mn", "2i", 0.1394, 0.3904, 0.0718], ["Mn", "2i", 0.4195, 0.1645, 0.2015], ["Mn", "2i", 0.446, 0.4289, 0.7262], ["Al", "2i", 0.267, 0.7794, 0.1316], ["H", "2i", 0.0221, 0.3254, 0.8074], ["H", "2i", 0.1362, 0.9891, 0.2705], ["H", "2i", 0.3891, 0.5739, 0.9895], ["H", "2i", 0.5007, 0.0159, 0.6264], ["Si", "2i", 0.1797, 0.7429, 0.7991], ["Si", "2i", 0.2062, 0.4321, 0.398], ["Si", "2i", 0.3024, 0.8098, 0.4523], ["Si", "2i", 0.3137, 0.1141, 0.8575], ["O", "2i", 0.011, 0.6284, 0.6754], ["O", "2i", 0.0543, 0.6381, 0.1323], ["O", "2i", 0.1214, 0.7674, 0.9436], ["O", "2i", 0.1396, 0.9252, 0.4421], ["O", "2i", 0.1766, 0.9829, 0.1883], ["O", "2i", 0.1995, 0.9267, 0.7695], ["O", "2i", 0.2275, 0.6322, 0.4673], ["O", "2i", 0.2472, 0.1652, 0.9983], ["O", "2i", 0.2552, 0.2422, 0.7638], ["O", "2i", 0.2734, 0.3442, 0.5199], ["O", "2i", 0.3133, 0.3958, 0.2791], ["O", "2i", 0.3555, 0.5761, 0.0738], ["O", "2i", 0.3651, 0.6622, 0.8054], ["O", "2i", 0.3851, 0.7872, 0.3204], ["O", "2i", 0.4661, 0.8932, 0.5967], ["O", "2i", 0.471, 0.9053, 0.1162]], "relaxed_in": "r²SCAN+U (U = 1.7 eV on Mn)", "starting_structure": "a measured one from the Crystallography Open Database"}, "values": {"band_gap_eV": 4.33, "gap_type": "indirect", "valence_top_at": "zone-boundary point k = (0.5, −0.5, 0)", "conduction_bottom_at": "Γ", "least_direct_gap_eV": 4.38, "least_direct_gap_at": "Γ", "sizes_of_the_largest_moments_within_atomic_spheres_μB": {"Mn": 4.27}}, "ground_state": {"method": "r²SCAN+U", "program": "dft", "energy_above_hull_meV_per_atom": 0, "band_gap_eV": 3.28, "magnetic_order": "ferrimagnetic", "kind_of_order_is_decided_in_this_method": false}, "notes_on_the_results": {"notes": ["Both edges belong to the majority spin.", "The remaining notes are on the crystal's structure and ground state.", "The magnetic order is undecided, since the lowest states are too close to rank with confidence."], "on_the_method": {"known_error": "We have no test on such salts of divalent manganese, and in our tests on ten ionic halides without moments, to which it gave 4 to 6 eV, HSE06 was 1.1 to 2.6 eV narrower than the measured band gap."}}, "run_times": {"this_property": ["HSE06 single point with band energies (59 atoms, 12 k-points, bands at 6 k-points, spin-polarised): 1.9 min on 32 vCPUs (AMD EPYC)."]}}